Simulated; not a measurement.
{"formula": "Bi2O3", "space_group": "P2_1/c", "property": "phonon spectrum", "method": {"name": "harmonic phonons by finite displacements in r²SCAN", "program": "The DFT code for the forces and phonopy 4.13 for the interpolation, with our own scripts for the force constants and sums", "known_error": "In our tests of r²SCAN on insulators without moments, the highest optical frequency at Γ, without any longitudinal shift, was typically 1.3% from the measured one (91 crystals) and the entropy at 298 K 1.2% (62), with nine in ten within about 6 and 4%, but one soft polar mode was 30% too low."}, "notes": ["The force constants are from frozen waves at 8 distinct wavevectors, on a superlattice that is at least 11 Å across.", "The LO–TO splitting is from Born charges and ε∞ found by perturbation theory with r²SCAN.", "The optical frequencies at Γ are without the shift of the longitudinal modes.", "The sums over the modes are given whether or not the crystal survives to each temperature, and leave out anharmonicity and thermal expansion.", "An instability between the calculated wavevectors could be missed, as could a weak one to a uniform strain.", "The Debye temperature is that of a Debye spectrum with the same mean frequency, and can lie far from the usual one, which rests on the sound waves.", "The dispersion's lines are in the reciprocal axes of the conventional cell, and run from Γ up to the wave that doubles the primitive cell. A point with * is interpolated, which is least sure for the lowest branches, and can make a real mode imaginary. At ζ = 0 the longitudinal modes have their shift for that direction.", "Wavevectors q are in the reciprocal axes of the conventional cell.", "The vibrations are calculated without spin–orbit coupling, which can shift them with such heavy atoms.", "The remaining notes are on the crystal's structure and ground state.", "With spin–orbit coupling a gap in r²SCAN is usually too narrow, so it needn't be nearer the real one than the gap without."], "structure": {"cell": {"a": 5.869, "b": 8.224, "c": 7.514, "beta": 112.92}, "sites": [["Bi", "4e", 0.0239, 0.1822, 0.3624], ["Bi", "4e", 0.4588, 0.5418, 0.723], ["O", "4e", 0.2321, 0.5287, 0.991], ["O", "4e", 0.265, 0.5478, 0.373], ["O", "4e", 0.2771, 0.1964, 0.2086]], "relaxed_in": "r²SCAN", "starting_structure": "a measured one from the Crystallography Open Database"}, "values": {"has_imaginary_modes": false, "highest_frequency_cm-1": 568, "optical_frequencies_at_gamma_cm-1": [38, 55, 56, 61, 63, 64, 67, 70, 88, 93, 94, 96, 99, 102, 104, 121, 132, 141, 141, 150, 153, 159, 159, 180, 186, 187, 189, 210, 212, 216, 226, 279, 290, 290, 311, 318, 319, 323, 337, 363, 376, 384, 406, 407, 412, 415, 434, 444, 451, 459, 467, 485, 504, 526, 540, 543, 543], "highest_longitudinal_frequency_at_gamma_cm-1": 568, "frequencies_at_zone_boundary_cm-1": {"q = (0, 1/2, 0)": [28, 28, 40, 40, 47, 47, 60, 60, 73, 73, 76, 76, 87, 87, 95, 95, 115, 115, 128, 128, 147, 147, 148, 148, 153, 153, 176, 176, 200, 200, 207, 207, 229, 229, 291, 291, 312, 312, 322, 322, 351, 351, 387, 387, 399, 399, 405, 405, 429, 429, 449, 449, 459, 459, 511, 511, 533, 533, 558, 558], "q = (1/2, 0, 0)": [32, 47, 49, 49, 55, 58, 58, 63, 66, 70, 80, 82, 91, 98, 105, 106, 115, 116, 122, 128, 130, 136, 137, 139, 164, 171, 181, 198, 205, 206, 215, 216, 232, 237, 251, 251, 301, 322, 331, 334, 340, 359, 363, 385, 392, 395, 402, 424, 432, 433, 444, 451, 484, 495, 499, 526, 532, 542, 548, 550], "q = (0, 0, 1/2)": [34, 34, 41, 41, 58, 58, 64, 64, 69, 69, 78, 78, 91, 91, 104, 104, 113, 113, 122, 122, 131, 131, 154, 154, 170, 170, 194, 194, 202, 202, 215, 215, 219, 219, 285, 285, 310, 310, 330, 330, 354, 354, 374, 374, 409, 409, 415, 415, 437, 437, 451, 451, 471, 471, 514, 514, 533, 533, 548, 548], "q = (1/2, 1/2, 0)": [36, 36, 51, 51, 54, 54, 60, 60, 72, 72, 84, 84, 86, 86, 107, 107, 122, 122, 125, 125, 127, 127, 139, 139, 176, 176, 187, 187, 198, 198, 211, 211, 249, 249, 256, 256, 324, 324, 335, 335, 356, 356, 364, 364, 395, 395, 406, 406, 431, 431, 449, 449, 490, 490, 505, 505, 539, 539, 551, 551], "q = (1/2, 1/2, 1/2)": [39, 39, 49, 49, 56, 56, 59, 59, 63, 63, 81, 81, 90, 90, 111, 111, 111, 111, 132, 132, 138, 138, 139, 139, 168, 168, 175, 175, 206, 206, 221, 221, 246, 246, 293, 293, 303, 303, 321, 321, 359, 359, 361, 361, 392, 392, 409, 409, 430, 430, 465, 465, 484, 484, 495, 495, 532, 532, 551, 551], "q = (1/2, 0, 1/2)": [43, 43, 51, 51, 52, 52, 61, 61, 72, 72, 76, 76, 91, 91, 101, 101, 117, 117, 134, 134, 135, 135, 144, 144, 163, 163, 180, 180, 203, 203, 214, 214, 245, 245, 289, 289, 302, 302, 328, 328, 341, 341, 366, 366, 394, 394, 411, 411, 430, 430, 466, 466, 481, 481, 503, 503, 538, 538, 544, 544], "q = (0, 1/2, 1/2)": [47, 47, 51, 51, 56, 56, 60, 60, 68, 68, 75, 75, 91, 91, 99, 99, 117, 117, 126, 126, 131, 131, 146, 146, 168, 168, 187, 187, 189, 189, 215, 215, 242, 242, 286, 286, 326, 326, 330, 330, 359, 359, 363, 363, 411, 411, 412, 412, 441, 441, 444, 444, 476, 476, 495, 495, 531, 531, 557, 557]}, "dispersion_cm-1": {"(ζ, 0, 0)": {"ζ = 0": [0, 0, 0, 38, 55, 56, 63, 63, 64, 69, 70, 88, 93, 94, 96, 99, 104, 105, 121, 132, 141, 141, 153, 156, 159, 159, 182, 186, 187, 198, 210, 212, 215, 271, 279, 290, 311, 318, 319, 323, 334, 337, 367, 376, 384, 407, 412, 415, 434, 444, 451, 459, 467, 482, 485, 526, 540, 543, 543, 565], "ζ = 1/4*": [23, 30, 46, 46, 52, 53, 59, 68, 73, 73, 75, 81, 84, 89, 93, 101, 115, 116, 120, 131, 134, 138, 147, 147, 154, 182, 185, 187, 190, 202, 215, 217, 225, 245, 264, 270, 298, 323, 328, 333, 339, 351, 357, 370, 392, 403, 412, 417, 434, 440, 449, 456, 466, 491, 496, 533, 534, 539, 542, 563], "ζ = 1/2": [32, 47, 49, 49, 55, 58, 58, 63, 66, 70, 80, 82, 91, 98, 105, 106, 115, 116, 122, 128, 130, 136, 137, 139, 164, 171, 181, 198, 205, 206, 215, 216, 232, 237, 251, 251, 301, 322, 331, 334, 340, 359, 363, 385, 392, 395, 402, 424, 432, 433, 444, 451, 484, 495, 499, 526, 532, 542, 548, 550]}, "(0, ζ, 0)": {"ζ = 0": [0, 0, 0, 40, 55, 58, 61, 63, 64, 67, 70, 88, 93, 95, 96, 102, 102, 104, 121, 136, 141, 141, 150, 153, 159, 162, 180, 187, 189, 190, 212, 215, 224, 226, 279, 290, 302, 318, 319, 323, 337, 363, 376, 382, 405, 406, 411, 412, 415, 434, 444, 451, 459, 467, 504, 522, 526, 543, 543, 568], "ζ = 1/4*": [15, 22, 25, 37, 51, 57, 60, 64, 68, 68, 73, 82, 90, 91, 95, 99, 108, 111, 120, 138, 141, 144, 148, 152, 157, 157, 179, 179, 191, 198, 211, 212, 225, 228, 289, 291, 300, 318, 320, 323, 340, 360, 379, 385, 401, 405, 405, 411, 421, 433, 445, 451, 459, 464, 506, 518, 529, 538, 550, 565], "ζ = 1/2": [28, 28, 40, 40, 47, 47, 60, 60, 73, 73, 76, 76, 87, 87, 95, 95, 115, 115, 128, 128, 147, 147, 148, 148, 153, 153, 176, 176, 200, 200, 207, 207, 229, 229, 291, 291, 312, 312, 322, 322, 351, 351, 387, 387, 399, 399, 405, 405, 429, 429, 449, 449, 459, 459, 511, 511, 533, 533, 558, 558]}, "(0, 0, ζ)": {"ζ = 0": [0, 0, 0, 38, 55, 56, 61, 63, 64, 68, 70, 88, 93, 94, 96, 99, 104, 111, 121, 132, 141, 141, 153, 153, 159, 159, 181, 186, 187, 210, 212, 215, 223, 254, 279, 290, 311, 318, 319, 323, 337, 354, 376, 384, 397, 407, 412, 412, 434, 444, 451, 459, 467, 485, 503, 526, 528, 540, 543, 546], "ζ = 1/4*": [17, 22, 40, 45, 50, 58, 58, 62, 67, 70, 72, 87, 90, 93, 96, 98, 111, 117, 124, 125, 133, 143, 149, 156, 156, 180, 182, 190, 194, 207, 210, 218, 220, 241, 279, 280, 311, 321, 321, 333, 339, 356, 367, 388, 404, 407, 410, 414, 440, 442, 445, 457, 461, 495, 498, 518, 533, 537, 545, 548], "ζ = 1/2": [34, 34, 41, 41, 58, 58, 64, 64, 69, 69, 78, 78, 91, 91, 104, 104, 113, 113, 122, 122, 131, 131, 154, 154, 170, 170, 194, 194, 202, 202, 215, 215, 219, 219, 285, 285, 310, 310, 330, 330, 354, 354, 374, 374, 409, 409, 415, 415, 437, 437, 451, 451, 471, 471, 514, 514, 533, 533, 548, 548]}}, "density_of_states": {"bin_width_cm-1": 40, "percent_of_modes": [3, 16, 10, 11, 7, 8, 3, 4, 8, 5, 8, 5, 5, 7, 0]}, "mean_frequency_cm-1": 249, "mean_frequency_by_element_cm-1": {"Bi": 106, "O": 344}, "debye_temperature_of_the_mean_frequency_K": 478, "widest_gap_cm-1": 0, "zero_point_energy_meV_per_atom": 46.3, "vibrational_free_energy_meV_per_atom": {"50 K": 46, "100 K": 42, "200 K": 25, "298 K": -1, "600 K": -120, "1000 K": -335}, "vibrational_entropy_J_per_K_mol_atoms": {"50 K": 4.2, "100 K": 10.6, "200 K": 21.2, "298 K": 29.2, "600 K": 45.3, "1000 K": 57.7}, "isochoric_heat_capacity_J_per_K_mol_atoms": {"50 K": 6.6, "100 K": 12.1, "200 K": 18.6, "298 K": 21.4, "600 K": 23.9, "1000 K": 24.6}, "isochoric_specific_heat_at_298_K_J_per_g_K": 0.23, "mean_on_site_force_constant_N_per_m": {"Bi": 211, "O": 128}, "rms_displacement_along_one_axis_at_298_K_Å": {"Bi": 0.094, "O": 0.111}, "rms_displacement_along_one_axis_at_0_K_Å": {"Bi": 0.033, "O": 0.063}, "rms_displacement_by_axis_at_298_K_Å": {"Bi": {"a": 0.09, "b": 0.097, "c": 0.099}, "O": {"a": 0.105, "b": 0.121, "c": 0.105}}}, "measured": ["The measured heat capacity is 22.68 J/(K·mol of atoms), at 298 K, from smoothed data of several studies (quoted by Irtyugo et al., Journal of Siberian Federal University. Chemistry, 2012).", "The measured standard entropy is 30 J/(K·mol of atoms), at 298 K, from the heat capacity (quoted by Irtyugo et al., Journal of Siberian Federal University. Chemistry, 2012).", "A measured heat capacity is at constant pressure, and so tends to lie above one at constant volume. It also includes any share of the spins and of the conduction electrons.", "A measured entropy includes any share of the spins and of the conduction electrons, and what expansion adds, which a value at a fixed volume leaves out.", "Measured: Debye temperature 316 K (α).", "Measured: heat capacity 113.5 J/(mol K) (monoclinic, 298 K).", "Measured: heat capacity 114 J/(mol K) (298.15 K, evaluated compilation).", "Measured: standard entropy 151.6 J/(mol K), or 30.32 J/(K·mol of atoms) (298 K).", "Measured: standard entropy 151.5 J/(mol K) (298.15 K).", "Measured: standard entropy 30.2 J/(K·mol of atoms) (298 K)."], "ground_state": {"method": "r²SCAN", "program": "dft", "energy_above_hull_meV_per_atom": 0, "magnetic_order": "none"}, "notes_on_the_results": {"notes": ["The zone's boundary is listed only where a wave doubles the cell. The softest mode there has 93% of its kinetic energy on Bi, and moves the atoms mostly along c. Bi moves furthest.", "The spectrum has no gap wider than 6 cm⁻¹.", "The remaining notes are on the crystal's structure and ground state.", "Without spin–orbit coupling, a wide gap in r²SCAN of an oxide of Bi is typically within about 10% of the measured edge of absorption."]}, "run_times": {"this_property": ["r²SCAN single point (20 atoms, 48 k-points): 19 s on 4 vCPUs (Intel Xeon).", "r²SCAN single point, 138 runs: from 9 s (20 atoms, 48 k-points) to 89 s (40 atoms, 24 k-points) on 16 vCPUs, summing to 69 min.", "r²SCAN DFPT permittivity and Born charges with their ground state (20 atoms, 48 k-points, further k-points of its own for the field's response): 25 s on 16 vCPUs (AMD EPYC).", "phonopy, phonon spectrum and thermal properties from given force constants (20 atoms): 7 s on 4 vCPUs (AMD EPYC).", "phonopy, phonon density of states from given force constants (20 atoms): 2 s on 4 vCPUs (AMD EPYC).", "phonopy, phonon dispersion from given force constants (20 atoms): 2 s on 4 vCPUs (AMD EPYC).", "Together these used 19 vCPU-hours."]}}